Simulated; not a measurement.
{"series": "Co adatoms on Si(111), with different endings", "what_changes": "the surface's ending", "about": "These values are gathered from the members' own records, and the series may have further members that aren't given here. A pair of members is compared in the methods that have both. The methods disagree on it if two put it in opposite orders, each by more than any stated margin, and it's otherwise too close to tell if one is within that margin. Signs are counted likewise. A percentage is null where the mean size is within the margin. Agreement between methods doesn't show that they're right.", "quantities": [{"quantity": "adsorption energy, in eV", "methods_and_checks": ["Plane-wave PAW in the DFT code. Sites and paths were searched on a learned potential that was corrected to each member's first method, and were converged in every semilocal one, while any hybrid's values are single points. An adsorption energy is from the clean slab and the free atom, and is negative where the atom binds. Against 26 measured adsorption energies of metal atoms, nearly all on metals, r²SCAN+rVV10's median error is 26% (0.53 eV; always guessing the measured median gives 15%), and it binds too strongly in 21. That misses our mark of 10%."], "members": [{"member": "Si(111), with one CH₃ on each top Si atom", "note": "Its own record lists a doubt, and the adatom is only metastable on the surface. A rearranged structure has an adsorption energy of -3.27 eV in r²SCAN+rVV10. The search's lowest site opens no bond of the surface's caps. A separate start, with the atom inside one of the surface's bonds to H, ended with one C–H bond open, 2.18 eV higher in r²SCAN+rVV10. That is only a local minimum, and other such structures, which can be far lower, weren't sought.", "r²SCAN+rVV10": -3.121, "rev-vdW-DF2": -3.603, "PBEsol": -4.592, "HSE06+D3(BJ)": -1.971}, {"member": "Si(111), with one Cl on each top Si atom", "note": "Its own record lists a doubt, and the adatom is only metastable on the surface. A rearranged structure has an adsorption energy of -3.29 eV in r²SCAN+rVV10.", "r²SCAN+rVV10": -3.155, "rev-vdW-DF2": -3.686, "PBEsol": -4.678, "HSE06+D3(BJ)": -1.937}, {"member": "Si(111), with one F on each top Si atom", "note": "Its own record lists a doubt, and the adatom is only metastable on the surface.", "r²SCAN+rVV10": -3.278, "rev-vdW-DF2": -3.785, "PBEsol": -4.791, "HSE06+D3(BJ)": -1.99}, {"member": "Si(111), with one H on each top Si atom", "note": "Its own record lists a doubt, and the adatom is only metastable on the surface. A rearranged structure has an adsorption energy of -3.25 eV in r²SCAN+rVV10. The search's lowest site opens no bond of the surface's caps. A separate start, with the atom inside one of the surface's bonds to H, ended with one Si–H bond open, 1.15 eV higher in r²SCAN+rVV10. That is only a local minimum, and other such structures, which can be far lower, weren't sought.", "r²SCAN+rVV10": -3.112, "rev-vdW-DF2": -3.482, "PBEsol": -4.463, "HSE06+D3(BJ)": -2.126}], "agreement": {"margin": 0.02, "all methods": {"on_each_member's_sign": {"agree": 4, "disagree": 0}, "on_each_pair's_order": {"agree": 1, "disagree": 4, "too_close_to_tell": 1}}, "rev-vdW-DF2 against r²SCAN+rVV10": {"on_each_member's_sign": {"agree": 4, "disagree": 0}, "on_each_pair's_order": {"agree": 5, "disagree": 0, "too_close_to_tell": 1}, "mean_difference": -0.473, "mean_absolute_difference_as_percent_of_the_mean_size": 14.9, "mean_absolute_difference_in_changes_between_members_as_percent_of_their_mean_size": 95.5}, "PBEsol against r²SCAN+rVV10": {"on_each_member's_sign": {"agree": 4, "disagree": 0}, "on_each_pair's_order": {"agree": 5, "disagree": 0, "too_close_to_tell": 1}, "mean_difference": -1.46, "mean_absolute_difference_as_percent_of_the_mean_size": 46.2, "mean_absolute_difference_in_changes_between_members_as_percent_of_their_mean_size": 104.9}, "HSE06+D3(BJ) against r²SCAN+rVV10": {"on_each_member's_sign": {"agree": 4, "disagree": 0}, "on_each_pair's_order": {"agree": 1, "disagree": 3, "too_close_to_tell": 2}, "mean_difference": 1.16, "mean_absolute_difference_as_percent_of_the_mean_size": 36.6, "mean_absolute_difference_in_changes_between_members_as_percent_of_their_mean_size": 183.1}}}]}